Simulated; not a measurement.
{"material": "amorphous SiO₂/largely crystalline HfO₂ with an oxide layer of 50% Ce and 50% Li", "family": "dipole layers between amorphous silica and largely crystalline hafnia", "design": {"dopant": "Li", "codopant": "Ce", "share": 50}, "added_cations_1e14_per_cm2": {"Ce": 3.63, "Li": 3.63}, "method": "Learned potentials made this structure. NEP89 quenched the two films, and PET-MAD relaxed them, and then, with every mass set to 25 u, melted the middle of the stack at 5000 K, held it at 3200 K for 4.5 ps, cooled it to 1400 K in 9 ps and then to 100 K, and relaxed it. r²SCAN at 500 eV (PAW, Γ point, dipole correction) then relaxed it for up to 12 steps, towards 0.12 eV/Å. Atoms tagged 0 stayed where the potentials put them, and those tagged 2 moved as one body. The undoped stacks' and crystalline oxides' values were calculated beforehand in the DFT code, with the same PAW files. A threshold shift is the vacuum step of a blank, which is the same stack with a layer of HfO₂, less this stack's.", "check_against_measurements": "This method missed its check: for six elements, differences between mean shifts were 0.32 V off, where 0.25 was allowed and predicting no change gives 0.44. That supports a large change's direction, and not its size. The other quantities are unchecked. No measured shift was compared for Ce. No measured shift was compared for Li.", "limits": "There is no silicon channel, gate metal or fixed charge, and the layer was put at the interface by hand. The potentials have no explicit long-range electrostatics. PET-MAD's energies favour large dipoles more than r²SCAN's do, so it probably exaggerates differences between layers. The slab's free faces can set its gap. The melt's height is fixed by an assumed volume for each oxide, which the added thickness mostly repeats.", "note": "This is one small glass. Its step scatters from glass to glass by 0.6 to 1.2 V, depending on the layer, so only the mean of many is a prediction. A state's shares are as the DFT code divides it among the atoms, and another division would give other shares.", "zero_of_the_shifts": "The blank only adds HfO₂ to HfO₂, which should shift nothing, yet its vacuum step lies 0.26 ± 0.05 V from that of the stack with no layer, for an unknown cause. So the zero of these shifts is unsure by about that much, and those from the blank were mostly more negative than the measured ones.", "threshold_shift_of_all_cells_V": {"mean": -0.729, "standard_error": 0.064, "cells": 121, "mean_from_the_stack_with_no_layer": -0.467}, "r2SCAN": {"vacuum_step_hafnia_less_silica_eV": -1.976, "slab_gap_eV": 1.119, "highest_filled_state_shares": {"O": 0.93, "Si": 0.04, "Hf": 0.0, "Li": 0.01, "Ce": 0.01}, "lowest_empty_state_shares": {"O": 0.04, "Si": 0.0, "Hf": 0.0, "Li": 0.0, "Ce": 0.95}, "threshold_shift_V": 0.594, "largest_force_left_eV_per_angstrom": 0.265, "dopants": {"Ce": {"effective_coordination_number": 4.84, "oxygen_bond_angstrom": 2.214, "share_of_its_oxygens_on_Si": 0.5, "share_of_its_oxygens_on_Hf": 0.44}, "Li": {"effective_coordination_number": 2.68, "oxygen_bond_angstrom": 1.947, "share_of_its_oxygens_on_Si": 0.78, "share_of_its_oxygens_on_Hf": 0.33}}, "Si_O_Si_bridges": 40, "oxygens_on_one_Si": 16, "O_O_bonds": 0}, "structure_from_the_learned_potentials": {"cell_angstrom": [10.5, 10.5, 29.0], "elements": "O O O O O O O O Si O Si O O O Si O Si O O Si O Si O O Si Si Si O O O Si O O O Si O Si O O O Si O O O O O O O O Si Si Si Si O Si O O O O Si O O Si O Si O Si O O O Si Si Hf O O Hf Hf O O O O Hf O O O O O Hf O Hf O O O O Hf O O Hf O Hf O Hf O O O O O O Hf O O O O Hf Hf Hf O Hf O O Hf O O O Hf O Hf O O O Hf Hf O O Hf O Hf O O O Hf O Hf O Li O Ce O O Ce O O Ce O O Ce O Li O Li O Li", "tags": "001010101101101100101000000111100101010101101000101000101111001110101011212122221212212111121121211212122211222212112122112122122122112111121211111111111111111111", "positions_angstrom": [[5.346, 7.885, 5.784], [6.791, 5.822, 6.185], [8.853, 9.424, 10.0], [0.037, 2.566, 7.0], [5.648, 6.19, 11.734], [3.437, 4.273, 8.419], [0.551, 3.361, 13.208], [1.665, 0.792, 6.032], [3.922, 9.134, 11.713], [7.209, 0.702, 10.784], [1.586, 2.216, 6.794], [7.519, 5.312, 10.342], [1.156, 0.764, 11.612], [2.336, 8.826, 7.531], [8.313, 0.42, 9.646], [1.745, 3.456, 10.198], [7.77, 0.373, 6.633], [4.191, 5.452, 6.161], [3.922, 5.992, 13.725], [1.474, 7.513, 8.007], [5.888, 2.233, 12.295], [8.383, 5.905, 6.454], [7.542, 0.557, 8.228], [5.347, 9.317, 7.981], [9.937, 8.491, 6.244], [5.214, 8.133, 9.095], [2.143, 9.734, 6.169], [0.909, 5.67, 12.015], [4.905, 8.386, 12.843], [4.12, 8.458, 10.233], [9.168, 8.45, 11.217], [5.153, 6.782, 8.18], [8.458, 3.424, 8.32], [1.501, 5.268, 14.742], [2.932, 2.97, 9.234], [4.334, 0.178, 11.724], [5.375, 6.476, 6.583], [5.321, 7.856, 16.325], [8.534, 5.994, 8.079], [2.357, 8.915, 12.083], [9.028, 3.075, 6.822], [7.773, 0.489, 13.361], [10.045, 4.804, 9.882], [8.937, 9.77, 6.334], [9.798, 7.166, 10.557], [9.098, 7.178, 5.708], [3.725, 9.862, 5.728], [1.899, 6.135, 7.227], [9.613, 1.354, 9.658], [8.52, 4.809, 9.19], [6.955, 6.714, 10.959], [2.922, 4.879, 6.988], [5.168, 9.394, 6.352], [10.449, 7.977, 7.699], [4.104, 8.974, 16.241], [0.84, 8.941, 5.465], [6.603, 7.84, 9.86], [3.398, 2.48, 12.812], [10.156, 9.103, 12.343], [0.49, 4.945, 13.477], [6.382, 10.398, 5.919], [2.355, 1.893, 8.181], [1.133, 9.917, 12.462], [4.107, 2.33, 10.185], [7.375, 1.548, 12.182], [8.192, 1.866, 6.125], [4.38, 1.835, 11.745], [2.261, 3.598, 6.196], [1.537, 6.871, 9.544], [8.988, 4.465, 5.97], [0.457, 6.077, 10.504], [5.215, 6.773, 13.187], [3.83, 2.497, 23.11], [4.766, 10.477, 16.239], [2.541, 4.25, 23.48], [5.342, 7.588, 18.426], [1.164, 4.249, 22.01], [0.042, 9.5, 21.713], [7.822, 5.992, 21.519], [7.816, 9.494, 21.518], [6.473, 6.497, 14.154], [3.827, 9.497, 23.11], [9.116, 0.78, 19.551], [5.295, 5.998, 21.712], [4.981, 7.747, 23.531], [6.679, 2.498, 17.675], [2.568, 9.498, 21.527], [5.505, 4.301, 17.718], [4.366, 4.776, 16.158], [10.481, 0.76, 17.997], [6.672, 4.248, 19.75], [7.786, 7.746, 23.471], [6.605, 0.9, 19.818], [6.726, 7.675, 19.893], [1.164, 7.75, 22.011], [9.167, 7.765, 19.368], [2.536, 0.748, 23.481], [2.593, 9.427, 19.422], [1.219, 9.567, 17.894], [3.832, 5.997, 23.108], [3.683, 8.806, 17.812], [6.416, 4.249, 22.005], [9.276, 4.33, 19.605], [10.227, 7.75, 23.535], [4.983, 4.248, 23.532], [2.538, 7.75, 23.483], [1.446, 2.337, 17.841], [1.77, 4.274, 19.727], [9.075, 9.497, 23.102], [2.572, 6.001, 21.526], [0.045, 2.5, 21.714], [5.291, 9.5, 21.715], [3.855, 0.555, 19.324], [9.077, 2.498, 23.103], [5.407, 0.911, 18.096], [0.011, 7.893, 17.762], [4.978, 0.749, 23.534], [2.658, 2.315, 19.416], [7.785, 0.75, 23.467], [10.225, 0.748, 23.531], [3.035, 6.169, 15.542], [10.119, 7.923, 15.791], [7.788, 4.251, 23.48], [1.741, 6.27, 17.55], [6.408, 0.749, 22.002], [7.819, 2.506, 21.519], [8.015, 9.527, 19.367], [0.048, 6.0, 21.718], [10.23, 4.247, 23.533], [9.178, 9.584, 17.649], [1.162, 0.749, 22.009], [9.077, 5.996, 23.105], [10.195, 0.979, 16.029], [6.416, 9.529, 18.108], [6.411, 7.749, 22.001], [1.37, 0.719, 19.884], [2.636, 6.196, 19.448], [6.795, 6.02, 17.736], [1.087, 10.364, 14.005], [2.57, 2.495, 21.528], [8.112, 5.976, 19.338], [5.292, 2.5, 21.714], [8.005, 2.59, 19.357], [2.987, 8.214, 15.374], [6.562, 9.334, 16.186], [3.897, 7.804, 19.918], [0.034, 2.591, 11.127], [7.866, 7.724, 11.963], [4.269, 2.807, 18.35], [9.532, 10.063, 14.796], [9.362, 2.616, 17.799], [4.387, 5.716, 18.646], [8.298, 6.704, 15.242], [8.539, 2.648, 11.977], [7.766, 8.758, 14.923], [0.213, 4.225, 17.81], [1.304, 7.733, 19.805], [1.825, 1.877, 13.535], [9.545, 5.525, 13.984], [6.816, 9.309, 13.264], [9.431, 5.987, 17.535], [4.138, 3.968, 13.567]]}, "structure_after_r2SCAN": {"cell_angstrom": [10.5, 10.5, 29.0], "elements": "O O O O O O O O Si O Si O O O Si O Si O O Si O Si O O Si Si Si O O O Si O O O Si O Si O O O Si O O O O O O O O Si Si Si Si O Si O O O O Si O O Si O Si O Si O O O Si Si Hf O O Hf Hf O O O O Hf O O O O O Hf O Hf O O O O Hf O O Hf O Hf O Hf O O O O O O Hf O O O O Hf Hf Hf O Hf O O Hf O O O Hf O Hf O O O Hf Hf O O Hf O Hf O O O Hf O Hf O Li O Ce O O Ce O O Ce O O Ce O Li O Li O Li", "tags": "001010101101101100101000000111100101010101101000101000101111001110101011212122221212212111121121211212122211222212112122112122122122112111121211111111111111111111", "positions_angstrom": [[5.346, 7.885, 5.784], [6.791, 5.822, 6.185], [8.505, 9.605, 10.326], [0.037, 2.566, 7.0], [5.549, 6.159, 11.731], [3.437, 4.273, 8.419], [0.571, 3.606, 13.177], [1.665, 0.792, 6.032], [3.857, 9.242, 11.654], [7.02, 1.138, 10.639], [1.586, 2.216, 6.794], [7.468, 5.278, 10.318], [1.024, 0.553, 11.077], [2.336, 8.826, 7.531], [8.182, 0.567, 9.69], [1.789, 3.525, 10.234], [7.77, 0.373, 6.633], [4.191, 5.452, 6.161], [3.507, 6.279, 13.439], [1.474, 7.513, 8.007], [5.749, 2.477, 12.318], [8.383, 5.905, 6.454], [7.542, 0.557, 8.228], [5.347, 9.317, 7.981], [9.937, 8.491, 6.244], [5.214, 8.133, 9.095], [2.143, 9.734, 6.169], [0.723, 5.914, 12.014], [4.855, 8.464, 12.732], [4.08, 8.55, 10.185], [9.05, 8.464, 11.262], [5.153, 6.782, 8.18], [8.458, 3.424, 8.32], [1.053, 5.676, 14.707], [2.932, 2.97, 9.234], [4.381, 0.263, 11.792], [5.375, 6.476, 6.583], [4.868, 8.469, 16.003], [8.534, 5.994, 8.079], [2.313, 9.044, 12.099], [9.028, 3.075, 6.822], [7.651, 0.781, 13.179], [10.027, 4.872, 9.898], [8.937, 9.77, 6.334], [9.716, 7.347, 10.364], [9.098, 7.178, 5.708], [3.725, 9.862, 5.728], [1.899, 6.135, 7.227], [9.512, 1.437, 9.69], [8.52, 4.809, 9.19], [6.893, 6.642, 10.983], [2.922, 4.879, 6.988], [5.168, 9.394, 6.352], [10.449, 7.977, 7.699], [3.635, 9.563, 15.907], [0.84, 8.941, 5.465], [6.557, 7.819, 9.932], [3.142, 2.541, 12.641], [10.101, 9.068, 12.366], [0.181, 5.145, 13.413], [6.382, 10.398, 5.919], [2.355, 1.893, 8.181], [1.021, 10.021, 12.267], [4.117, 2.327, 10.147], [7.262, 1.915, 12.057], [8.192, 1.866, 6.125], [4.299, 1.937, 11.736], [2.261, 3.598, 6.196], [1.516, 6.909, 9.556], [8.988, 4.465, 5.97], [0.342, 6.213, 10.456], [4.986, 6.843, 13.097], [3.342, 3.139, 22.769], [4.208, 11.098, 15.928], [2.053, 4.892, 23.139], [4.868, 8.188, 18.102], [0.676, 4.891, 21.669], [-0.446, 10.141, 21.372], [7.334, 6.634, 21.178], [7.328, 10.136, 21.178], [6.077, 6.54, 14.235], [3.338, 10.139, 22.77], [8.633, 1.389, 19.2], [4.807, 6.64, 21.371], [4.492, 8.389, 23.19], [6.232, 3.121, 17.349], [2.08, 10.139, 21.186], [5.069, 4.931, 17.473], [3.85, 5.483, 16.048], [10.031, 1.378, 17.658], [6.212, 4.868, 19.436], [7.298, 8.388, 23.13], [6.116, 1.521, 19.474], [6.255, 8.326, 19.562], [0.675, 8.392, 21.671], [8.701, 8.39, 19.054], [2.047, 1.389, 23.14], [2.136, 10.052, 19.074], [0.757, 10.181, 17.554], [3.344, 6.639, 22.767], [3.172, 9.336, 17.462], [5.927, 4.89, 21.664], [8.814, 4.935, 19.246], [9.739, 8.392, 23.194], [4.494, 4.89, 23.191], [2.05, 8.392, 23.142], [1.0, 2.964, 17.494], [1.279, 4.9, 19.381], [8.587, 10.139, 22.762], [2.084, 6.643, 21.185], [-0.444, 3.141, 21.373], [4.803, 10.141, 21.374], [3.371, 1.168, 18.933], [8.589, 3.14, 22.762], [4.936, 1.538, 17.731], [-0.405, 8.477, 17.494], [4.49, 1.39, 23.193], [2.191, 2.942, 19.076], [7.297, 1.392, 23.127], [9.737, 1.39, 23.191], [2.609, 6.738, 15.206], [9.825, 8.4, 15.485], [7.3, 4.892, 23.14], [1.255, 6.89, 17.28], [5.92, 1.391, 21.661], [7.331, 3.148, 21.178], [7.539, 10.144, 19.012], [-0.441, 6.642, 21.378], [9.741, 4.888, 23.193], [8.727, 10.172, 17.274], [0.674, 1.391, 21.669], [8.588, 6.638, 22.764], [9.884, 1.535, 15.68], [5.955, 10.153, 17.75], [5.923, 8.391, 21.661], [0.891, 1.357, 19.539], [2.186, 6.817, 19.128], [6.331, 6.655, 17.453], [0.84, 10.858, 13.638], [2.082, 3.137, 21.187], [7.65, 6.602, 19.019], [4.804, 3.141, 21.373], [7.543, 3.193, 19.01], [2.554, 8.789, 15.002], [6.263, 9.723, 15.905], [3.427, 8.456, 19.605], [0.09, 2.554, 11.121], [7.871, 7.551, 12.018], [3.826, 3.423, 18.063], [9.302, 10.457, 14.557], [8.912, 3.218, 17.451], [3.978, 6.31, 18.501], [8.042, 7.087, 14.864], [8.518, 2.909, 11.893], [7.436, 9.069, 14.604], [-0.235, 4.842, 17.454], [0.828, 8.367, 19.474], [1.742, 2.108, 13.788], [9.166, 5.56, 13.829], [6.41, 9.816, 13.088], [8.968, 6.595, 17.235], [2.91, 4.417, 12.557]]}, "run_times": ["melt and quench of 2 cells with the learned potential PET-MAD, 64 runs (162 atoms): 2,129 to 5,358 s each on 4 vCPUs (AMD EPYC, Intel Xeon).", "r²SCAN relaxation, 128 runs (162 atoms): 332 to 5,263 s each on 16 vCPUs (AMD EPYC, Intel Xeon).", "HSE06 single point, 4 runs (162 atoms): 456 to 1,578 s each on 16 vCPUs (AMD EPYC, Intel Xeon)."]}